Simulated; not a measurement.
{"formula": "Sc3HfIr4", "space_group": "I4/mmm", "property": "electric field gradients and quadrupole couplings", "method": {"name": "r²SCAN", "program": "dft", "known_error": "These runs use's own PAW data, which differ from the ground state's."}, "notes": ["The gradients are for atoms at rest. Vzz is the tensor's principal value of largest size. A coupling is the size of eQVzz/h, for the isotope's tabulated quadrupole moment Q (Stone, IAEA, INDC(NDS)-0833, 2021). A site's number counts its element's sites in the structure's order.", "Spin–orbit coupling is left out, which can move the gradients at and beside Hf and Ir. In our tests it moved some heavy elements' by next to nothing, and Bi's in Bi₂Se₃ by over half."], "caution": "Some of these results are doubtful; see the notes after them.", "structure": {"cell": {"a": 4.624, "c": 12.605}, "sites": [["Sc", "2a", 0, 0, 0], ["Sc", "4e", 0, 0, 0.2483], ["Hf", "2b", 0, 0, 0.5], ["Ir", "8g", 0, 0.5, 0.1241]], "relaxed_in": "r²SCAN", "starting_structure": "a calculated one from the Alexandria database"}, "values": {"sites": {"Sc1": {"Vzz_1e21_V_per_m2": 0.91, "asymmetry": 0.0, "isotope": "45Sc", "quadrupole_coupling_size_MHz": 4.82, "highest_NQR_line_MHz": 1.03}, "Sc2": {"Vzz_1e21_V_per_m2": 0.63, "asymmetry": 0.0, "isotope": "45Sc", "quadrupole_coupling_size_MHz": 3.33, "highest_NQR_line_MHz": 0.713}, "Hf": {"Vzz_1e21_V_per_m2": 3.08, "asymmetry": 0.0, "isotope": "177Hf", "quadrupole_coupling_size_MHz": 251, "highest_NQR_line_MHz": 53.8}, "Ir": {"Vzz_1e21_V_per_m2": -6.28, "asymmetry": 0.21, "Vzz_axis": "along c", "isotope": "191Ir", "quadrupole_coupling_size_MHz": 124, "highest_NQR_line_MHz": 62.4}}}, "ground_state": {"method": "r²SCAN", "program": "dft", "energy_above_hull_meV_per_atom": 12, "magnetic_order": "none"}, "notes_on_the_results": {"notes": ["At Ir, a coarser mesh of k-points changes the gradient by 6%.", "By Löwdin's projections in the DFT code, Ir's d orbitals hold 8.10 electrons, and dxy + dx²−y² − (dxz + dyz)/2 − dz² is +0.06, with z along the axis of Vzz. These counts move charge from anions to cations, so they compare only between sites with like neighbours, and to about 0.03 electron. A positive imbalance makes Vzz more positive, but uneven p orbitals, which aren't counted, often outweigh it.", "The gradient at Ir is less sure than the known error says.", "At Sc1, Sc2 and Hf, a coarser mesh of k-points may change the gradient by up to a quarter, or by 0.04 × 10²¹ V/m² where it is small."]}, "run_times": {"this_property": ["r²SCAN single point with electric field gradients (8 atoms, 3,087 k-points): 83 s on 4 vCPUs (Intel Xeon).", "r²SCAN single point with electric field gradients on a coarser k-mesh as a check (8 atoms, 1,600 k-points): 2.2 min on 4 vCPUs (Intel Xeon).", "r²SCAN single point (8 atoms, 800 k-points): 17 s on 4 vCPUs (AMD EPYC).", "Together these used 16 vCPU-minutes."]}}